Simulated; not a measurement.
{"formula": "Ba4InSbO8", "space_group": "Cmmm", "property": "relaxed structure and formation energy", "method": {"name": "r²SCAN", "program": "dft", "known_error": "On oxides and halides in our tests, it missed measured formation enthalpies by 0.07 eV per atom and volumes by 1% on average. Its competing phases and elements may have used any of our builds. Put on one zero, their energies agreed within 0.13 meV per atom in nine of ten, but about one magnetic run in fifty ended in another state."}, "notes": ["A learned potential took the relaxation's first steps, and DFT finished it. No distortion of lower symmetry was looked for, except any that an order of spins or orbitals brings, so the crystal may be unstable against one.", "The values with spin–orbit coupling rest on a further run, with no atom moved. All the others leave it out.", "The hull is built from a list of measured and predicted phases of these elements, in the same method. Most of those were relaxed by a learned potential and then loosely by DFT, which in a few left the potential's cell as it was.", "A label such as Ba1 counts that element's sites, in the structure's order.", "Our list of phases has no other structure of this formula, so none was compared.", "The relaxed crystal is itself among the listed phases, one from the Materials Project.", "The gap in r²SCAN is typically 20 to 30% too narrow, by our tests."], "structure": {"cell": {"a": 5.903, "b": 13.291, "c": 5.919}, "sites": [["Ba", "4i", 0, 0.3538, 0], ["Ba", "4j", 0, 0.1457, 0.5], ["In", "2a", 0, 0, 0], ["Sb", "2c", 0.5, 0, 0.5], ["O", "4i", 0, 0.1598, 0], ["O", "4j", 0, 0.348, 0.5], ["O", "8o", 0.2608, 0, 0.2641]], "relaxed_in": "r²SCAN", "before_relaxation": {"source": "a calculated one from the Materials Project", "space_group": "Cmmm", "cell": {"a": 5.995, "b": 13.425, "c": 6.005}, "sites": [["Ba", "4i", 0, 0.3543, 0], ["Ba", "4j", 0, 0.1451, 0.5], ["In", "2a", 0, 0, 0], ["Sb", "2c", 0.5, 0, 0.5], ["O", "4i", 0, 0.1597, 0], ["O", "4j", 0, 0.3473, 0.5], ["O", "8o", 0.2613, 0, 0.2639]]}}, "values": {"formation_energy_eV_per_atom": -2.564, "energy_above_hull_meV_per_atom": 0, "cohesive_energy_eV_per_atom": 5.12, "band_gap_eV": 3.36, "gap_is_direct": false, "least_direct_gap_eV": 3.38, "density_g_per_cm3": 6.54, "volume_Å3_per_atom": 16.59, "magnetic_order": "none", "formation_energy_with_spin_orbit_eV_per_atom": -2.561, "band_gap_with_spin_orbit_eV": 3.36, "least_direct_gap_with_spin_orbit_eV": 3.38, "dimensions_of_bonding": 3, "is_polar": false, "nearest_neighbours_Å": {"Sb–O": 1.99, "In–O": 2.12, "Ba–O": 2.58}, "neighbours": {"Ba1 and Ba2": "9 O at 2.58 to 2.97 Å", "In": "6 O (2 at 2.12 and 4 at 2.19 Å) [InO₆ octahedron]", "Sb": "6 O (4 at 1.99 and 2 at 2.02 Å) [SbO₆ octahedron]", "O1": "1 In at 2.12 Å and 5 Ba (1 at 2.58, 2 at 2.96 and 2 at 2.97 Å)", "O2": "1 Sb at 2.02 Å and 5 Ba (1 at 2.69, 2 at 2.95 and 2 at 2.96 Å)", "O3": "1 Sb at 1.99 Å, 1 In at 2.19 Å (Sb–O–In 179°) and 4 Ba (2 at 2.84 and 2 at 2.87 Å)"}, "shortest_distances_of_other_pairs_Å": {"Ba–Sb": 3.53, "Ba–In": 3.53, "Ba–Ba": 3.87}, "lowest_mixture_of_other_formulas": [{"formula": "Ba2InSbO6", "space_group": "Fm-3m", "share_of_atoms": 0.714, "formation_energy_eV_per_atom": -2.409, "structure_is_from": "the Materials Project"}, {"formula": "BaO", "space_group": "Fm-3m", "share_of_atoms": 0.286, "formation_energy_eV_per_atom": -2.759, "structure_is_from": "the Materials Project"}], "energy_above_that_mixture_meV_per_atom": -55}, "notes_on_the_results": {"notes": ["Through its 9 O, Ba1 shares faces with 5 Ba, 2 In and 2 Sb, edges with 4 Ba, and corners with 8 Ba and 1 In. Through its 9 O, Ba2 shares faces with 5 Ba, 2 In and 2 Sb, edges with 4 Ba, and corners with 8 Ba and 1 Sb. Through its 6 O, In shares faces with 8 Ba, and corners with 2 Ba and 4 Sb. Through its 6 O, Sb shares faces with 8 Ba, and corners with 2 Ba and 4 In.", "The formation energy is relative to bcc Ba, tetragonal In, rhombohedral Sb and O₂ molecules.", "No moments survive from a start with parallel spins.", "The band gap is indirect, from the zone-boundary point k = (0, 1, 0) to Γ. The least direct gap lies at Γ. Here k is in the reciprocal axes of the conventional cell."]}, "run_times": {"relaxation_and_ground_state": ["r²SCAN single point, 3 runs (14 atoms): from 10 s (36 k-points, spin-polarised) to 10 s (36 k-points) on 4 vCPUs, summing to 30 s.", "r²SCAN relaxation (14 atoms, 36 k-points, 5 steps): 34 s on 4 vCPUs (AMD EPYC 7R43).", "r²SCAN single point with band energies, 2 runs (14 atoms, 36 k-points): 7 s (bands at 14 k-points) and 9 s (bands at 76 k-points) on 4 vCPUs (AMD EPYC).", "r²SCAN+SOC single point with band energies (14 atoms, 36 k-points, bands at 11 k-points): 25 s on 4 vCPUs (Intel Xeon 6975P-C).", "Together these used 7.0 vCPU-minutes."]}}